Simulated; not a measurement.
{"formula": "La5Pt2Ge5", "space_group": "C2/m", "property": "electric field gradients and quadrupole couplings", "method": {"name": "r²SCAN", "program": "dft", "known_error": "These runs use's own PAW data, which differ from the ground state's."}, "notes": ["The gradients are for atoms at rest. Vzz is the tensor's principal value of largest size. A coupling is the size of eQVzz/h, for the isotope's tabulated quadrupole moment Q (Stone, IAEA, INDC(NDS)-0833, 2021). A site's number counts its element's sites in the structure's order.", "Spin–orbit coupling is left out, which can move the gradients at and beside Pt. In our tests it moved some heavy elements' by next to nothing, and Bi's in Bi₂Se₃ by over half.", "We haven't compared a gradient at Pt with measurement, so the known error doesn't cover it."], "values": {"sites": {"La1": {"Vzz_1e21_V_per_m2": 11.0, "asymmetry": 0.79, "isotope": "139La", "quadrupole_coupling_size_MHz": 54.6, "highest_NQR_line_MHz": 10.9}, "La2": {"Vzz_1e21_V_per_m2": 7.11, "asymmetry": 0.06, "isotope": "139La", "quadrupole_coupling_size_MHz": 35.4, "highest_NQR_line_MHz": 7.59}, "La3": {"Vzz_1e21_V_per_m2": 15.2, "asymmetry": 0.45, "isotope": "139La", "quadrupole_coupling_size_MHz": 75.7, "highest_NQR_line_MHz": 15.9}, "Pt": {"Vzz_1e21_V_per_m2": 47.5, "asymmetry": 0.09, "Vzz_axis": "at 90° to its shortest bond (to Ge)"}, "Ge1": {"Vzz_1e21_V_per_m2": -19.1, "asymmetry": 0.39, "isotope": "73Ge", "quadrupole_coupling_size_MHz": 90.5, "highest_NQR_line_MHz": 14.9}, "Ge2": {"Vzz_1e21_V_per_m2": -8.77, "asymmetry": 0.59, "isotope": "73Ge", "quadrupole_coupling_size_MHz": 41.6, "highest_NQR_line_MHz": 6.73}, "Ge3": {"Vzz_1e21_V_per_m2": 9.78, "asymmetry": 0.01, "isotope": "73Ge", "quadrupole_coupling_size_MHz": 46.4, "highest_NQR_line_MHz": 7.73}}}, "structure": {"cell": {"a": 15.762, "b": 4.414, "c": 11.652, "beta": 131.15}, "sites": [["La", "2a", 0, 0, 0], ["La", "4i", 0.1122, 0, 0.4199], ["La", "4i", 0.1981, 0, 0.8202], ["Pt", "4i", 0.3568, 0, 0.7419], ["Ge", "2d", 0, 0.5, 0.5], ["Ge", "4i", 0.2513, 0, 0.3094], ["Ge", "4i", 0.4419, 0, 0.163]], "relaxed_in": "r²SCAN", "starting_structure": "a calculated one from the Alexandria database"}, "ground_state": {"method": "r²SCAN", "program": "dft", "energy_above_hull_meV_per_atom": 83, "magnetic_order": "none"}, "notes_on_the_results": {"notes": ["By Löwdin's projections in the DFT code, Pt's d orbitals hold 8.96 electrons, and dxy + dx²−y² − (dxz + dyz)/2 − dz² is −0.09, with z along the axis of Vzz. These counts move charge from anions to cations, so they compare only between sites with like neighbours, and to about 0.03 electron. A positive imbalance makes Vzz more positive, but uneven p orbitals, which aren't counted, often outweigh it.", "The gradient at Pt is what is left of large parts that cancel.", "At La1, La2, La3, Ge1, Ge2 and Ge3, a coarser mesh of k-points may change the gradient by up to a quarter, or by 0.04 × 10²¹ V/m² where it is small."]}, "run_times": {"this_property": ["r²SCAN single point with electric field gradients (12 atoms, 640 k-points): 6.4 min on 4 vCPUs (Intel Xeon).", "r²SCAN single point with electric field gradients on a coarser k-mesh as a check (12 atoms, 375 k-points): 1.8 min on 4 vCPUs (Intel Xeon).", "r²SCAN single point (12 atoms, 375 k-points): 24 s on 16 vCPUs (AMD EPYC).", "Together these used 39 vCPU-minutes."]}}